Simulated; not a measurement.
{"material": "Os(0001) on TaN-ended Ta₂N(11−21) (ε-Fe₂N structure)", "family": "metal films on conducting carbides and nitrides", "design": {"metal": "Os(0001)", "substrate": "Ta2N(11-21):TaN"}, "interface": "Os(0001) on TaN-ended Ta₂N(11−21) (ε-Fe₂N structure)", "metal_structure": "hcp", "model": "A clean film on a clean face, at 0 K. It is strained to a common cell with at least six of its atoms to a layer, and never to a smaller one or a multiple of that, even where the two lattices match, so it usually meets the face at many different sites. The work of adhesion is the work to part them, or twice the metal's surface energy if that is less. The contact angle follows from it by the Young–Dupré equation.", "method": "r²SCAN+rVV10 with PAW at 450 eV, in the DFT code. The learned potential PET-MAD searched for the face's reconstruction and the film's placing, and DFT relaxed the lowest that it found, with the ceramic's lower half held and the film's outer layers rigid. There is no dipole correction. Each material's crystal and surface energy, and an insulator's band edges, were calculated once beforehand, and aren't among this design's timed runs.", "check_against_measurements": {"summary": "The work of adhesion was compared with published wetting, mostly read at second hand (Samsonov 1980, Xiao 1996, Nicholas 1998, Frage 2002, and others). Nearly all is of liquid drops, whose works were divided by 0.78, the median ratio of the liquids' measured tensions to the calculated surface energies. Only six pairs on these crystals were scored, too few for a verdict. Changes between Ag, Cu, Co and Ni on TiN were 0.89 J/m² off, against 1.68 for predicting none. The one change of substrate was 2.7 J/m² off, against a single doubtful angle for Co on ZrN, so the least change is supported only for a change of metal. On TiN and TiC, Ag, Cu, Co and Sn came out 0.5 to 1.2 J/m² too high. Pairs that reacted in the laboratory or were disputed were left out, though some are allowed here, such as Co on TiC. The angle was not scored, and the height is unchecked. Those six are all on the rock salt structure. Two that were found later, Cu on Mo₂C and Ag on Ti₂SnC, were missed by 0.1 and 0.2 J/m². The second was calculated to wet fully, so its value is just twice silver's surface energy. The other structures are unchecked, as are films of Sb, Bi and compounds.", "properties": {"work of adhesion": {"bar": "missed, with an error in a change of 1.30 J/m² where at most 0.45 was allowed, on 4 independent changes where 8 were needed", "least_change_taken_as_resolved": "1.5 J/m²"}}}, "warnings": ["This face's ending names its highest atoms, or an ionic crystal's highest cation, which needn't make up its whole outer plane."], "work_of_adhesion_J_per_m2": 5.16, "work_to_part_J_per_m2": 5.16, "work_to_part_before_sides_relax_J_per_m2": 5.98, "work_to_part_by_PET_MAD_J_per_m2": 4.53, "given_back_as_sides_relax_J_per_m2": {"film": 0.25, "ceramic": 0.57}, "contact_angle_degrees": 65, "metal_surface_energy_J_per_m2": 3.64, "ceramic_surface_energy_mean_of_both_faces_J_per_m2": 2.89, "first_layer_above_highest_ceramic_atom_angstrom": 2.18, "first_layer_to_nearest_ceramic_atom": {"Os–Ta": {"least_angstrom": 2.53, "mean_angstrom": 2.69, "film_atoms": 8, "film_atoms_near_the_least": 7, "near_means_within_angstrom": 0.35}, "Os–N": {"least_angstrom": 2.33, "mean_angstrom": 3.29, "film_atoms": 8, "film_atoms_near_the_least": 1, "near_means_within_angstrom": 0.35}}, "in_the_top_angstrom_of_a_cell_of_the_bare_face": "2 N and 6 Ta", "area_angstrom2": 51.1, "film_principal_strains": [0.0226, -0.0333], "angle_as_laid_between_film_shortest_in_plane_bond_and_face_shortest_repeat_degrees": 19.3, "k_mesh": [4, 4, 1], "crystals": ["Ta₂N is indexed in P-31m, with a = 5.279 Å, c = 4.921 Å, as DFT relaxed it. It started from the Materials Project's entry mp-1079438, which PET-MAD relaxed first."], "structure_relaxed_by_PET_MAD": {"cell_angstrom": [[7.217, 0.0, 0.0], [-1.424, 7.075, 0.0], [0.0, 0.0, 27.849]], "elements": ["Ta", "Ta", "Ta", "N", "Ta", "Ta", "Ta", "N", "N", "Ta", "Ta", "Ta", "N", "Ta", "Ta", "Ta", "N", "N", "Ta", "Ta", "Ta", "N", "Ta", "Ta", "Ta", "N", "N", "Ta", "Ta", "Ta", "N", "Ta", "Ta", "Ta", "N", "N", "Os", "Os", "Os", "Os", "Os", "Os", "Os", "Os", "Os", "Os", "Os", "Os", "Os", "Os", "Os", "Os", "Os", "Os", "Os", "Os", "Os", "Os", "Os", "Os", "Os", "Os", "Os", "Os", "Os", "Os", "Os", "Os"], "positions_angstrom": [[3.739, 2.808, 13.618], [1.559, 0.488, 13.558], [5.423, 5.28, 13.549], [0.333, 5.494, 13.376], [0.658, 3.41, 13.28], [2.469, 5.713, 13.353], [5.985, 1.089, 13.432], [5.748, 3.22, 13.201], [2.144, 2.165, 12.351], [0.309, 5.633, 11.234], [5.552, 3.295, 11.155], [3.662, 0.916, 11.343], [5.771, 1.169, 11.177], [4.563, 6.157, 10.948], [0.666, 1.41, 10.936], [2.632, 3.74, 10.919], [2.184, 0.202, 9.934], [6.023, 4.922, 9.888], [5.608, 1.317, 8.951], [2.253, 6.033, 8.95], [0.323, 3.676, 8.95], [2.437, 3.913, 8.749], [2.63, 1.798, 8.577], [4.566, 4.19, 8.512], [-0.744, 6.535, 8.568], [6.233, 2.823, 5.509], [4.171, 0.513, 7.636], [2.252, 4.109, 6.603], [0.334, 1.699, 6.528], [4.216, 6.408, 6.634], [-0.888, 6.657, 6.272], [-0.627, 4.531, 6.443], [1.23, 6.898, 6.319], [4.594, 2.221, 6.433], [2.696, 5.732, 5.5], [2.428, 1.993, 6.25], [3.284, 6.185, 15.783], [5.713, 7.048, 15.828], [2.737, 3.572, 15.844], [5.356, 4.346, 15.959], [0.635, 5.291, 15.79], [1.117, 7.971, 15.881], [4.985, 1.736, 15.91], [7.53, 2.557, 15.822], [2.204, 5.003, 17.982], [4.759, 5.843, 18.022], [1.846, 2.318, 18.003], [4.345, 3.196, 18.048], [6.946, 4.063, 17.988], [0.063, 6.736, 17.982], [2.61, 7.598, 18.038], [6.543, 1.42, 18.034], [3.196, 6.154, 20.194], [5.724, 7.038, 20.194], [2.828, 3.5, 20.194], [5.356, 4.385, 20.194], [0.668, 5.269, 20.194], [1.036, 7.922, 20.194], [4.988, 1.732, 20.194], [7.516, 2.616, 20.194], [2.23, 4.974, 22.349], [4.759, 5.859, 22.349], [1.863, 2.321, 22.349], [4.391, 3.206, 22.349], [6.919, 4.09, 22.349], [0.07, 6.743, 22.349], [2.598, 7.627, 22.349], [6.551, 1.437, 22.349]]}, "structure_relaxed_by_DFT": {"cell_angstrom": [[7.217, 0.0, 0.0], [-1.424, 7.075, 0.0], [0.0, 0.0, 27.849]], "elements": ["Ta", "Ta", "Ta", "N", "Ta", "Ta", "Ta", "N", "N", "Ta", "Ta", "Ta", "N", "Ta", "Ta", "Ta", "N", "N", "Ta", "Ta", "Ta", "N", "Ta", "Ta", "Ta", "N", "N", "Ta", "Ta", "Ta", "N", "Ta", "Ta", "Ta", "N", "N", "Os", "Os", "Os", "Os", "Os", "Os", "Os", "Os", "Os", "Os", "Os", "Os", "Os", "Os", "Os", "Os", "Os", "Os", "Os", "Os", "Os", "Os", "Os", "Os", "Os", "Os", "Os", "Os", "Os", "Os", "Os", "Os"], "positions_angstrom": [[3.731, 2.777, 13.632], [1.538, 0.492, 13.549], [5.422, 5.249, 13.525], [0.336, 5.485, 13.424], [0.633, 3.412, 13.274], [2.474, 5.744, 13.336], [5.971, 1.068, 13.416], [5.741, 3.183, 13.183], [2.122, 2.162, 12.332], [0.314, 5.63, 11.236], [5.553, 3.304, 11.151], [3.661, 0.921, 11.319], [5.765, 1.176, 11.164], [4.548, 6.146, 10.919], [0.65, 1.409, 10.926], [2.667, 3.73, 10.918], [2.169, 0.205, 9.939], [6.045, 4.942, 9.884], [5.608, 1.317, 8.951], [2.253, 6.033, 8.95], [0.323, 3.676, 8.95], [2.437, 3.913, 8.749], [2.63, 1.798, 8.577], [4.566, 4.19, 8.512], [-0.744, 6.535, 8.568], [6.233, 2.823, 5.509], [4.171, 0.513, 7.636], [2.252, 4.109, 6.603], [0.334, 1.699, 6.528], [4.216, 6.408, 6.634], [-0.888, 6.657, 6.272], [-0.627, 4.531, 6.443], [1.23, 6.898, 6.319], [4.594, 2.221, 6.433], [2.696, 5.732, 5.5], [2.428, 1.993, 6.25], [3.284, 6.168, 15.714], [5.674, 7.057, 15.829], [2.684, 3.581, 15.811], [5.306, 4.353, 15.926], [0.608, 5.282, 15.728], [1.096, 7.985, 15.841], [4.975, 1.713, 15.877], [7.536, 2.528, 15.773], [2.189, 4.992, 17.969], [4.727, 5.834, 17.999], [1.83, 2.307, 17.981], [4.343, 3.186, 18.022], [6.912, 4.064, 17.943], [0.05, 6.726, 17.964], [2.582, 7.596, 18.011], [6.527, 1.42, 18.01], [3.178, 6.148, 20.128], [5.706, 7.032, 20.128], [2.81, 3.494, 20.128], [5.338, 4.379, 20.128], [0.65, 5.263, 20.128], [1.018, 7.916, 20.128], [4.97, 1.726, 20.128], [7.498, 2.61, 20.128], [2.212, 4.968, 22.284], [4.741, 5.853, 22.284], [1.845, 2.315, 22.284], [4.373, 3.2, 22.284], [6.901, 4.084, 22.284], [0.052, 6.737, 22.284], [2.58, 7.621, 22.284], [6.533, 1.431, 22.284]]}, "run_times": ["search of a film's placings with PET-MAD (68 atoms): 57 s on 16 vCPUs (AMD EPYC).", "r²SCAN+rVV10 relaxation of a slab, 5 runs (32 to 68 atoms): 32 to 202 s each on 16 vCPUs (AMD EPYC, Intel Xeon)."]}